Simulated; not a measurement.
{"formula": "GaAl3O6", "space_group": "R-3", "property": "thermal expansion", "method": {"name": "the quasi-harmonic approximation to first order (Grüneisen's relation), by finite displacements in r²SCAN", "program": "The DFT code for the forces and stresses, with our own scripts for the phonons and their sums", "known_error": "In our test of r²SCAN on 31 insulators without moments, mostly simple and all bonded in three dimensions, the mean coefficient near 300 K was typically 9% from the measured one, and nine in ten were within 20%, while the seven whose axes were compared, all uniaxial, were typically 1 × 10⁻⁶/K off along an axis and 4 at worst, which a crystal that expands more may exceed."}, "notes": ["The phonons are frozen waves at one special wavevector, in a supercell of 40 atoms, with the crystal pulled and pushed by up to 0.8%.", "The modes and the stiffness are kept as at 0 K, so above 300 K a real crystal's coefficient usually rises further than these do.", "The full quasi-harmonic approximation, which lets the crystal soften as it swells and here, as a simplification, takes each frequency as a straight line in the strain, tends to overshoot in insulators.", "The listed modes are at the volume of 0 K, and their Grüneisen parameters are for pressure from all sides. A single mode's is less sure than a group's, above all at a low frequency.", "Left out are defects, melting and other changes of phase, and any anharmonicity beyond the modes' shift with strain.", "A mean coefficient is over the directions, and at one temperature unless a range is named. The bulk moduli are Reuss's bound. Those at 0 and 300 K are the static lattice's at those temperatures' volumes, so they have only the softening that comes from swelling. The modes are grouped by frequency, and their Grüneisen parameters are weighted by heat capacity. Those, the thermal pressures and any compliances are at the volume of 0 K with zero-point motion, and the mean coefficient is the thermal pressure over three times the modulus there.", "Wavevectors q are in the reciprocal axes of the conventional cell.", "The remaining notes are on the crystal's structure and ground state.", "The gap in r²SCAN is typically 20 to 30% too narrow, by our tests."], "caution": "Some of these results are doubtful; see the notes after them.", "values": {"mean_linear_expansion_at_300_K_1e-6_per_K": 5.9, "expansion_by_axis_at_300_K_1e-6_per_K": {"a": 5.6, "b": 5.6, "c": 6.6}, "thermal_pressure_by_axis_at_300_K_MPa_per_K": {"a": 4.3, "b": 4.3, "c": 4.4}, "compliances_at_0_K_per_TPa": {"S11 + S12": 1.77, "S13": -0.46, "S33": 2.43}, "mean_linear_expansion_by_temperature_1e-6_per_K": {"100 K": null, "200 K": 4.0, "300 K": 5.9, "400 K": 7.0, "500 K": 7.6, "700 K": 8.2, "1000 K": 8.6, "1300 K": 8.7}, "mean_linear_expansion_from_300_to_1000_K_1e-6_per_K": 7.9, "fully_quasi_harmonic_expansion_at_300_K_1e-6_per_K": 6.0, "mean_gruneisen_parameter_at_300_K": 1.38, "mean_frequency_by_third_of_the_modes_cm-1": {"lowest": 278, "middle": 456, "highest": 663}, "gruneisen_parameter_by_third_of_the_modes": {"lowest": 1.2, "middle": 1.5, "highest": 1.5}, "part_of_mean_expansion_by_third_of_the_modes_1e-6_per_K": {"lowest": 2.3, "middle": 2.2, "highest": 1.4}, "thermal_pressure_at_300_K_MPa_per_K": 4.3, "zero_point_swelling_percent_of_volume": 0.9, "volume_at_300_K_Å3_per_atom": 8.88, "density_at_300_K_g_per_cm3": 4.61, "static_bulk_modulus_GPa": 251, "bulk_modulus_at_0_K_GPa": 243, "bulk_modulus_at_300_K_GPa": 241, "heat_capacity_at_constant_pressure_at_300_K_J_per_K_mol_atoms": 16.8, "specific_heat_at_300_K_J_per_g_K": 0.679, "calculated_wavevectors": [{"at": "q = (1/2, 0, 1/2)", "modes_as_cm-1_and_gruneisen_parameter": [[170, 1.49], [180, 1.54], [184, 1.71], [187, 1.38], [196, 1.17], [210, 1.14], [223, 0.88], [242, 1.4], [257, 1.37], [268, 0.96], [299, 0.92], [305, 1.46], [326, 0.62], [335, 1.37], [347, 1.4], [356, 1.23], [357, 1.12], [362, 1.26], [373, 1.14], [375, 1.4], [383, 1.24], [386, 1.39], [390, 1.73], [392, 1.29], [396, 1.33], [403, 1.51], [441, 1.22], [450, 1.13], [457, 1.11], [457, 1.38], [466, 1.8], [469, 1.58], [474, 1.43], [476, 1.77], [482, 1.82], [490, 1.53], [521, 1.65], [524, 1.81], [536, 1.61], [538, 1.81], [550, 1.53], [557, 1.77], [573, 1.95], [582, 1.73], [585, 1.93], [598, 1.64], [600, 1.34], [609, 1.38], [639, 1.15], [655, 1.24], [659, 1.53], [668, 1.34], [714, 1.44], [720, 1.42], [726, 1.31], [728, 1.25], [757, 1.22], [762, 1.22], [779, 1.21], [807, 1.12]]}]}, "structure": {"cell": {"a": 4.816, "c": 26.233}, "sites": [["Ga", "6c", 0, 0, 0.0722], ["Al", "6c", 0, 0, 0.1751], ["Al", "6c", 0, 0, 0.3246], ["Al", "6c", 0, 0, 0.4272], ["O", "18f", 0.0011, 0.3114, 0.1259], ["O", "18f", 0.0115, 0.7051, 0.3746]], "relaxed_in": "r²SCAN", "starting_structure": "an ordered model of a disordered alloy, made by putting other elements into a structure from the Materials Project or the Crystallography Open Database and relaxing it with the learned potential PET-OMat"}, "ground_state": {"method": "r²SCAN", "program": "dft", "energy_above_hull_meV_per_atom": 13, "magnetic_order": "none"}, "notes_on_the_results": {"notes": ["As a check, another set that samples the zone more coarsely (one special wavevector, in a supercell of 40 atoms) gives a mean coefficient of 6.3 × 10⁻⁶/K and a mean Grüneisen parameter of 1.47. Along an axis the two sets' coefficients differ by up to 1.0 × 10⁻⁶/K. Both sets were chosen by the learned potentials PET-OMAD and PET-MAD, which give 6.7 and 6.6 × 10⁻⁶/K for the mean coefficient, on structures that the potentials relaxed and DFT didn't.", "At 100 K these wavevectors give a mean coefficient of 1.2 × 10⁻⁶/K, which may be far off and isn't counted as a result, since they stand poorly for the lowest modes.", "In the coarser set of wavevectors, the Grüneisen parameters of the groups of modes differ by up to 0.29, and their mean frequencies by up to 8%.", "No mode at these wavevectors has a negative Grüneisen parameter.", "In DFT the crystal has no imaginary mode at the wavevectors that were calculated for these numbers, near the volume that zero-point motion gives it. It is stable throughout the zone in the learned potentials PET-OMAD, PET-MAD and PET-OMat, on structures that the potentials relaxed and DFT didn't.", "A separate calculation of its harmonic spectrum, by frozen waves, found no imaginary mode at its own wavevectors."]}, "run_times": {"this_property": ["The learned potential PET-OMAD, relaxation, and quasi-harmonic phonons in supercells (20-atom unit cell): 3.1 min on 4 vCPUs (Intel Xeon).", "The learned potential PET-MAD, relaxation, and quasi-harmonic phonons in supercells (20-atom unit cell): 5.0 min on 4 vCPUs (AMD EPYC).", "The learned potential PET-OMat, relaxation, and quasi-harmonic phonons in supercells (20-atom unit cell): 3.0 min on 4 vCPUs (AMD EPYC).", "r²SCAN single point, 30 runs (20 atoms, 196 k-points): 9 to 24 s each on 4 vCPUs, summing to 8.0 min.", "r²SCAN single point, 160 runs (40 atoms): from 7 s (24 k-points) to 21 s (30 k-points) on 16 vCPUs (AMD EPYC), summing to 33 min.", "Together these used 10 vCPU-hours."]}}